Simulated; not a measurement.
{"formula": "MnRh7", "space_group": "Fm-3m", "property": "relaxed structure and formation energy", "method": {"name": "r²SCAN", "program": "dft", "known_error": "On magnetic metals in our tests, it missed measured formation enthalpies by 0.08 eV per atom and volumes by 2% on average. Its competing phases and elements may have used any of our builds. Put on one zero, their energies agreed within 0.13 meV per atom in nine of ten, but about one magnetic run in fifty ended in another state."}, "notes": ["A learned potential took the relaxation's first steps, and DFT finished it. No distortion of lower symmetry was looked for, except any that an order of spins or orbitals brings, so the crystal may be unstable against one.", "The hull is built from a list of measured and predicted phases of these elements, in the same method. Most of those were relaxed by a learned potential and then loosely by DFT, which in a few left the potential's cell as it was.", "In our tests the cohesive energies of 22 transition metals missed by 0.4 eV per atom on average, and a compound carries its elements' errors in proportion.", "The states at the Fermi level are averaged over about 0.1 eV.", "A label such as Rh1 counts that element's sites, in the structure's order.", "The formation energy is relative to antiferromagnetic δ-Mn (lower in r²SCAN than its usual form) and fcc Rh.", "Our list of phases has no other structure of this formula, so none was compared.", "r²SCAN can give a metal moments that are too large, or that the real one lacks, and can choose the wrong order."], "caution": "Some of these results are doubtful; see the notes after them.", "values": {"formation_energy_eV_per_atom": -0.129, "energy_above_hull_meV_per_atom": 0, "cohesive_energy_eV_per_atom": 5.29, "band_gap_eV": 0.0, "states_at_fermi_level_per_eV_per_atom": 1.06, "unenhanced_sommerfeld_coefficient_mJ_per_K2_per_mol_of_atoms": 2.51, "density_g_per_cm3": 11.72, "volume_Å3_per_atom": 13.73, "magnetic_order": "antiferromagnetic", "kind_of_order_is_decided_in_this_method": true, "net_moment_μB_per_formula_unit": 0.0, "dimensions_of_bonding": 3, "is_polar": false, "nearest_neighbours_Å": {"Mn–Rh": 2.69, "Rh–Rh": 2.69}, "neighbours": {"Mn": "12 Rh at 2.69 Å [cuboctahedron]", "Rh1": "12 Rh at 2.69 Å [cuboctahedron]", "Rh2": "2 Mn at 2.69 Å and 10 Rh at 2.69 Å [cuboctahedron]"}, "lowest_mixture_of_other_formulas": [{"formula": "MnRh4", "space_group": "I4/m", "share_of_atoms": 0.625, "formation_energy_eV_per_atom": -0.174, "structure_is_from": "Alexandria"}, {"formula": "Rh", "share_of_atoms": 0.375}], "energy_above_that_mixture_meV_per_atom": -20}, "structure": {"cell": {"a": 7.603}, "sites": [["Mn", "4a", 0, 0, 0], ["Rh", "4b", 0.5, 0.5, 0.5], ["Rh", "24d", 0, 0.25, 0.25]], "relaxed_in": "r²SCAN", "before_relaxation": {"source": "a calculated one from the Open Quantum Materials Database", "space_group": "Fm-3m", "cell": {"a": 7.607}, "sites": [["Mn", "4a", 0, 0, 0], ["Rh", "4b", 0.5, 0.5, 0.5], ["Rh", "24d", 0, 0.25, 0.25]]}}, "notes_on_the_results": {"notes": ["The relaxed crystal is itself among the listed phases, one built by analogy with a form of MnIr₇.", "In its magnetic order, a distortion strains the crystal by up to 0.2%, which is averaged out in the structure that is given."]}, "run_times": {"relaxation_and_ground_state": ["The learned potential PET-OMat, first guess at the structure, which DFT may not use (8 atoms): 9 s on 4 vCPUs (AMD EPYC).", "r²SCAN single point, 8 runs (spin-polarised): from 6 s (8 atoms, 7×7×7 k-mesh, light settings) to 28 s (16 atoms, 216 k-points, light settings) on 4 vCPUs, summing to 1.9 min.", "r²SCAN single point, 2 runs (16 atoms, spin-polarised): 11 s (256 k-points, light settings) and 21 s (392 k-points) on 16 vCPUs (AMD EPYC).", "r²SCAN relaxation (8 atoms, 7×7×7 k-mesh, spin-polarised, 5 steps): 19 s on 4 vCPUs (Intel Xeon).", "r²SCAN relaxation (16 atoms, 245 k-points, spin-polarised, 5 steps): 14 s on 16 vCPUs (AMD EPYC).", "r²SCAN single point with band energies (16 atoms, 392 k-points, bands at 100 k-points, spin-polarised): 24 s on 16 vCPUs (AMD EPYC).", "Together these used 28 vCPU-minutes."]}}